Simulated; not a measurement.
{"formula": "Y2Pa2Se7", "space_group": "Imm2", "property": "relaxed structure and formation energy", "method": {"name": "r²SCAN", "program": "dft", "known_error": "On compounds of Pa to Cm in our tests, with or without rVV10, it missed over 50 measured formation enthalpies by 0.07 to 0.08 eV per atom and 147 volumes by 2.2% on average. Its competing phases and elements may have used any of our builds. Put on one zero, their energies agreed within 0.13 meV per atom in nine of ten, but about one magnetic run in fifty ended in another state."}, "notes": ["A learned potential took the relaxation's first steps, and DFT finished it. No distortion of lower symmetry was looked for, except any that an order of spins or orbitals brings, so the crystal may be unstable against one.", "The values with spin–orbit coupling rest on a further run, with no atom moved and the spins started along c. All the others leave it out. With Pa to Cm we haven't tested the coupling's effect on the formation energy against measurement, and it can differ much between functionals and between programs.", "The hull is built from a list of measured and predicted phases of these elements, in the same method. Most of those were relaxed by a learned potential and then loosely by DFT, which in a few left the potential's cell as it was.", "In our tests the cohesive energies of 22 transition metals missed by 0.4 eV per atom on average, and a compound carries its elements' errors in proportion.", "In our tests the cohesive energies of Th to Cm missed by up to 1 eV per atom.", "A label such as Y1 counts that element's sites, in the structure's order.", "Our list of phases has no other structure of this formula, so none was compared.", "Few compounds of Pa have been made, so a missing competing phase is likelier than usual.", "A partly filled 5f shell has several states in r²SCAN, and a calculation can end in one that is up to 0.1 eV per atom above the lowest, with another gap and another ranking of the magnetic orders.", "The moments on protactinium are the spins alone, without the orbital moment, which opposes the spin and is usually as large or larger. The real moments on protactinium, and their order, may be quite different, or they may vanish.", "Protactinium has no stable isotope, so this crystal is radioactive.", "Its gap is called direct or indirect in the zone of the magnetic cell, which is twice as large as the crystal's primitive cell and folds its bands. r²SCAN puts the filled 5f levels of protactinium too high and the empty ones too low, so the real gap may be much wider than r²SCAN's.", "Its band edges weren't searched for again with spin–orbit coupling, so its gap with that may be too wide. Its two gaps alone don't show whether spin–orbit coupling has inverted the bands.", "r²SCAN can choose the wrong magnetic order, or give one to a crystal that really has none."], "structure": {"cell": {"a": 4.052, "b": 14.731, "c": 9.052}, "sites": [["Y", "2a", 0, 0, 0], ["Y", "2b", 0, 0.5, 0.0371], ["Pa", "4d", 0, 0.2394, 0.2352], ["Se", "2a", 0, 0, 0.3129], ["Se", "4d", 0, 0.1107, 0.7221], ["Se", "4d", 0, 0.317, 0.937], ["Se", "4d", 0, 0.3597, 0.5432]], "relaxed_in": "r²SCAN", "before_relaxation": {"source": "a calculated one from the Alexandria database", "space_group": "Imm2", "cell": {"a": 4.031, "b": 14.753, "c": 9.054}, "sites": [["Y", "2a", 0, 0, 0], ["Y", "2b", 0, 0.5, 0.0396], ["Pa", "4d", 0, 0.2394, 0.2291], ["Se", "2a", 0, 0, 0.3121], ["Se", "4d", 0, 0.111, 0.7197], ["Se", "4d", 0, 0.3173, 0.9316], ["Se", "4d", 0, 0.3584, 0.5407]]}}, "values": {"formation_energy_eV_per_atom": -1.857, "energy_above_hull_meV_per_atom": 37, "cohesive_energy_eV_per_atom": 5.37, "band_gap_eV": 0.25, "gap_is_direct": true, "least_direct_gap_eV": 0.25, "density_g_per_cm3": 7.33, "volume_Å3_per_atom": 24.56, "magnetic_order": "antiferromagnetic", "kind_of_order_is_decided_in_this_method": true, "net_moment_μB_per_formula_unit": 0.0, "formation_energy_with_spin_orbit_eV_per_atom": -1.856, "band_gap_with_spin_orbit_eV": 0.16, "dimensions_of_bonding": 3, "is_polar": true, "nearest_neighbours_Å": {"Y–Se": 2.83, "Pa–Se": 2.85}, "neighbours": {"Y1": "7 Se (1 at 2.83, 4 at 2.92 and 2 at 3.00 Å)", "Y2": "8 Se (2 at 2.84, 2 at 2.87 and 4 at 3.09 Å)", "Pa": "9 Se at 2.85 to 3.60 Å", "Se1": "3 Y (1 at 2.83 and 2 at 2.87 Å) and 2 Pa at 3.60 Å", "Se2": "3 Y (1 at 3.00 and 2 at 3.09 Å) and 2 Pa at 3.00 Å", "Se3": "1 Y at 2.84 Å and 3 Pa (2 at 2.85 and 1 at 2.93 Å)", "Se4": "2 Y at 2.92 Å and 3 Pa (2 at 3.04 and 1 at 3.30 Å)"}, "lowest_mixture_of_other_formulas": [{"formula": "PaSe2", "space_group": "Pnma", "share_of_atoms": 0.545, "formation_energy_eV_per_atom": -1.641, "structure_is_by_analogy": true}, {"formula": "Y2Se3", "space_group": "Fddd", "share_of_atoms": 0.455, "formation_energy_eV_per_atom": -2.198, "structure_is_from": "the Materials Project"}], "energy_above_that_mixture_meV_per_atom": 37}, "notes_on_the_results": {"notes": ["Through its 7 Se, Y1 shares faces with 2 Pa, edges with 4 Y and 4 Pa, and corners with 2 Y and 4 Pa. Through its 8 Se, Y2 shares faces with 2 Y and 2 Pa, edges with 2 Y and 4 Pa, and corners with 2 Y and 4 Pa. Through its 9 Se, Pa shares faces with 2 Y and 2 Pa, edges with 4 Y and 4 Pa, and corners with 4 Y and 1 Pa.", "The formation energy is relative to hcp Y (ferromagnetic in r²SCAN, unlike the real metal; the moments lower that metal by about 40 meV per Y atom), tetragonal Pa and trigonal Se."]}, "run_times": {"relaxation_and_ground_state": ["The learned potential PET-MAD, first guess at the structure, which DFT may not use (11 atoms): 13 s on 4 vCPUs (Intel Xeon).", "r²SCAN single point, 2 runs (11 atoms): 27 s (40 k-points, spin-polarised) and 32 s (192 k-points, light settings) on 4 vCPUs (Intel Xeon).", "r²SCAN single point, 13 runs (spin-polarised): from 16 s (11 atoms, 192 k-points, light settings) to 3.4 min (44 atoms, 96 k-points, light settings) on 16 vCPUs (Intel Xeon), summing to 16 min.", "r²SCAN relaxation (11 atoms, 135 k-points, spin-polarised, 6 steps): 39 s on 16 vCPUs (Intel Xeon).", "r²SCAN single point with band energies, 3 runs (22 atoms, spin-polarised): from 30 s (24 k-points, bands at 14 k-points) to 2.4 min (200 k-points, bands at 79 k-points) on 16 vCPUs (Intel Xeon), summing to 4.4 min.", "r²SCAN+SOC single point with band energies (22 atoms, 24 k-points, bands at 14 k-points): 73 s on 16 vCPUs (Intel Xeon).", "Together these used 6.1 vCPU-hours."]}}